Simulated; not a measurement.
{"formula": "CoInNbS3", "space_group": "P2_1/m", "property": "altermagnetism and spin splitting", "method": {"name": "r²SCAN", "program": "dft", "known_error": "Its classing of a given order agreed with a second analysis for all 137 antiferromagnets in our tests, so it is as sure as the calculated order and structure."}, "notes": ["The remaining notes are on the crystal's structure and ground state.", "r²SCAN can give a metal moments that are too large, or that the real one lacks, and can choose the wrong order.", "r²SCAN puts the magnetic metals Cr, Fe and Co too low in energy beside many of their compounds, so this crystal's energy above the hull may be too high."], "caution": "The crystal's structure or ground state is in some doubt; see the notes after the results.", "values": {"is_altermagnet": false, "largest_spin_moment_within_a_sphere_μB": 1.48}, "structure": {"cell": {"a": 7.883, "b": 3.474, "c": 9.966, "beta": 116.13}, "sites": [["Co", "2e", 0.0782, 0.25, 0.1078], ["In", "2e", 0.322, 0.25, 0.7902], ["Nb", "2e", 0.7139, 0.25, 0.6762], ["S", "2e", 0.07, 0.25, 0.3295], ["S", "2e", 0.5532, 0.25, 0.3839], ["S", "2e", 0.7664, 0.25, 0.9328]], "relaxed_in": "r²SCAN", "starting_structure": "a calculated one from the Alexandria database"}, "ground_state": {"method": "r²SCAN", "program": "dft", "energy_above_hull_meV_per_atom": 114, "magnetic_order": "antiferromagnetic", "kind_of_order_is_decided_in_this_method": false}, "notes_on_the_results": {"notes": ["In the calculated order, spins are parallel out to 6.95 Å, and opposed in all of the Co–Co pairs at 7.88 Å and in all at 7.91 Å. The real crystal's pattern can be another.", "It isn't an altermagnet, since a translation takes one spin's atoms to the other's, which makes the two spins' bands the same at every k-point. None of the orders that were searched is one.", "The remaining notes are on the crystal's structure and ground state.", "The crystal's relaxation moved far from the starting structure.", "The magnetic order is undecided, since the lowest states are too close to rank with confidence.", "The ground state's bands, in r²SCAN, touch or overlap only slightly, and that functional can close a real gap."]}}